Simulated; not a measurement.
{"formula": "RbMnAs", "space_group": "P4/nmm", "property": "electric field gradients and quadrupole couplings", "method": {"name": "r²SCAN+rVV10", "program": "dft", "known_error": "In our tests on 74 crystals, none a known magnet or with a U, 83 quadrupole couplings lay typically 10% from the measured ones, but small ones can be far off, and in four salts with nearly degenerate d orbitals Fe's Mössbauer splittings were mostly 1.6 to 3 times too large."}, "notes": ["The gradients are for atoms at rest. Vzz is the tensor's principal value of largest size. A coupling is the size of eQVzz/h, for the isotope's tabulated quadrupole moment Q (Stone, IAEA, INDC(NDS)-0833, 2021).", "The gradients are those of the magnetic state, whose order, uneven filling of the orbitals or slight distortion can give a site a gradient or an asymmetry that the structure's symmetry forbids. Where it makes a site's atoms differ, the largest is given. An NQR line leaves out the hyperfine field of that order, which would split it.", "The remaining notes are on the crystal's structure and ground state.", "Without a U, the gap in r²SCAN+rVV10 of a compound with moments on an open d shell can be several times too narrow.", "r²SCAN+rVV10 can choose the wrong magnetic order, or give one to a crystal that really has none."], "values": {"sites": {"Rb": {"Vzz_1e21_V_per_m2": 0.118, "asymmetry": 0.0, "isotope": "87Rb", "quadrupole_coupling_size_MHz": 0.38, "highest_NQR_line_MHz": 0.19}, "Mn": {"Vzz_1e21_V_per_m2": 2.41, "asymmetry": 0.0, "isotope": "55Mn", "quadrupole_coupling_size_MHz": 19.2, "highest_NQR_line_MHz": 5.76}, "As": {"Vzz_1e21_V_per_m2": 0.037, "asymmetry": 0.0, "Vzz_axis": "along c", "isotope": "75As", "quadrupole_coupling_size_MHz": 0.279, "highest_NQR_line_MHz": 0.139}}}, "structure": {"origin_choice": 2, "cell": {"a": 4.381, "c": 8.14}, "sites": [["Rb", "2c", 0.25, 0.25, 0.3555], ["Mn", "2a", 0.75, 0.25, 0], ["As", "2c", 0.25, 0.25, 0.8271]], "relaxed_in": "r²SCAN+rVV10", "starting_structure": "a measured one from the Crystallography Open Database"}, "ground_state": {"method": "r²SCAN+rVV10", "program": "dft", "energy_above_hull_meV_per_atom": 0, "magnetic_order": "antiferromagnetic"}, "notes_on_the_results": {"notes": ["By Löwdin's projections, As's p orbital along the axis of Vzz holds 1.57 electrons, and the two across it 1.53 each on average. These counts move charge from anions to cations, so they compare only between sites with like neighbours, and to about 0.03 electron. In our tests an imbalance of under 0.2 electron followed the gradient poorly."]}, "run_times": {"this_property": ["r²SCAN+rVV10 single point with electric field gradients (12 atoms, 144 k-points, spin-polarised): 20 s on 16 vCPUs (AMD EPYC).", "r²SCAN+rVV10 single point (12 atoms, 144 k-points, spin-polarised): 21 s on 16 vCPUs (AMD EPYC).", "Together these used 11 vCPU-minutes."]}}